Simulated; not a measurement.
{"formula": "Ti2TaSb", "space_group": "Ama2", "property": "electric field gradients and quadrupole couplings", "method": {"name": "r²SCAN", "program": "dft", "known_error": "In our tests on 74 crystals, none a known magnet or with a U, 83 quadrupole couplings lay typically 10% from the measured ones, but small ones can be far off, and in four salts with nearly degenerate d orbitals Fe's Mössbauer splittings were mostly 1.6 to 3 times too large."}, "notes": ["The gradients are for atoms at rest. Vzz is the tensor's principal value of largest size. A coupling is the size of eQVzz/h, for the isotope's tabulated quadrupole moment Q (Stone, IAEA, INDC(NDS)-0833, 2021). A site's number counts its element's sites in the structure's order.", "Spin–orbit coupling is left out, which can move the gradients at and beside Ta and Sb. In our tests it moved some heavy elements' by next to nothing, and Bi's in Bi₂Se₃ by over half.", "The gradients are those of the magnetic state, whose order, uneven filling of the orbitals or slight distortion can give a site a gradient or an asymmetry that the structure's symmetry forbids. Where it makes a site's atoms differ, the largest is given. An NQR line leaves out the hyperfine field of that order, which would split it.", "The remaining notes are on the crystal's structure and ground state.", "r²SCAN can give a metal moments that are too large, or that the real one lacks, and can choose the wrong order."], "caution": "Some of these results are doubtful; see the notes after them.", "structure": {"cell": {"a": 5.225, "b": 7.418, "c": 7.408}, "sites": [["Ti", "4a", 0, 0, 0], ["Ti", "4b", 0.25, 0.1296, 0.389], ["Ta", "4b", 0.25, 0.3809, 0.1365], ["Sb", "4b", 0.25, 0.2575, 0.7592]], "relaxed_in": "r²SCAN", "starting_structure": "a calculated one from the Open Quantum Materials Database"}, "values": {"sites": {"Ti1": {"Vzz_1e21_V_per_m2": -0.47, "asymmetry": 0.46, "isotope": "49Ti", "quadrupole_coupling_size_MHz": 2.78, "highest_NQR_line_MHz": 0.584}, "Ti2": {"Vzz_1e21_V_per_m2": -3.96, "asymmetry": 0.29, "isotope": "49Ti", "quadrupole_coupling_size_MHz": 23.6, "highest_NQR_line_MHz": 5.02}, "Ta": {"Vzz_1e21_V_per_m2": -3.63, "asymmetry": 0.45, "isotope": "181Ta", "quadrupole_coupling_size_MHz": 278, "highest_NQR_line_MHz": 58.4}, "Sb": {"Vzz_1e21_V_per_m2": 0.58, "asymmetry": 0.01, "Vzz_axis": "along its bonds to Ta and Ti", "isotope": "121Sb", "quadrupole_coupling_size_MHz": 7.63, "highest_NQR_line_MHz": 2.29}}}, "ground_state": {"method": "r²SCAN", "program": "dft", "energy_above_hull_meV_per_atom": 83, "magnetic_order": "ferromagnetic"}, "notes_on_the_results": {"notes": ["Among the atoms of Sb, Vzz lies along 2 different directions.", "By Löwdin's projections, Sb's p orbital along the axis of Vzz holds 1.25 electrons, and the two across it 1.27 each on average. These counts move charge from anions to cations, so they compare only between sites with like neighbours, and to about 0.03 electron. In our tests an imbalance of under 0.2 electron followed the gradient poorly.", "At Ti1, Ti2 and Ta, a coarser mesh of k-points may change the gradient by up to a quarter, or by 0.04 × 10²¹ V/m² where it is small."]}, "run_times": {"this_property": ["r²SCAN single point with electric field gradients, 2 runs (8 atoms, spin-polarised): 96 s (1,296 k-points) and 6.4 min (2,662 k-points) on 16 vCPUs.", "r²SCAN single point, 2 runs (8 atoms, 600 k-points, spin-polarised): 38 to 82 s each on 16 vCPUs (AMD EPYC).", "Together these used 2.7 vCPU-hours."]}}